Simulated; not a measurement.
{"kind": "a ferroelectric domain wall in a random alloy", "material": "Zn₀.₆₆₇Mg₀.₃₃₃O", "phase": "wurtzite (P6₃mc), whose non-polar parent has flat hexagonal layers. That phase is assumed, and needn't be the stable one, nor switch in practice", "condition": "on its own relaxed lattice", "wall": "180° wall on (10-10), the zigzag inversion boundary IDB*", "method": "Plane-wave PAW DFT at 0 K, with no applied field and no zero-point energy, in the DFT code, whose builds are named with the runs below. The main method is r²SCAN+rVV10, on whose forces the structures were relaxed. The periodic cell has 216 sites and two walls, and is 25 Å long. It holds one random arrangement (number 1), with the guests spread evenly over the planes, and its lattice is the single domain's, relaxed in the host's shape. The wall's energy is the mean of four walls, from two cells in which the domains have changed places, so that the alloy's local preference for either domain cancels. One wall was then put at four places, 2.8 Å apart, which climbing elastic bands join, with the wall held flat, so that all the rows of atoms in one plane reverse together. A wall that moves row by row meets lower barriers. The learned potential PET-MAD proposed starts and steps. It relaxed 6 shaken copies of each single domain, 11 of each place of the wall and several starting paths for each band, and DFT tried the lowest. A copy of a single domain in which a row had reversed wasn't counted, though in a rich alloy one can be lower. The values in r²SCAN, PBEsol, LDA and HSE06 are single points on the main method's structures, stretched as each one's lattice of the pure host is, which tend to agree better than separate relaxations would. In a rich alloy the pure host's stretch leaves the other methods under stress. The DFT code's energies are on a shifted 2×2×1 k-mesh, at a cutoff of 540 eV (510 in HSE06). Its search for lower electronic states was on for each of those points, which were closed shells, without spin.", "numerical_checks": "One arrangement in a small cell is only a sample. Along one series of AlScN the wall's energy strayed from a smooth trend by up to about 20%. Barriers hold only for the cell that is named, since in AlN eight lone defects' effects on one changed by 100% of their mean size, on average, in a cell of twice the area.", "series": ["The 180° wall on (10-10), the zigzag inversion boundary IDB*, in ZnO alloyed with Mg, in arrangement 1, changing the share of its Zn that is replaced", "The 180° wall on (10-10), the zigzag inversion boundary IDB*, in ZnO with about 33% of its Zn replaced, in arrangement 1, changing the guests"], "lab_check": "No measured barrier or binding energy was found, nor any directly measured wall energy, so those are unchecked. The main method met five of six marks on walls' structure and gap, which were set beforehand. At GaN's (10-10) wall one domain's Ga layers lie 7.5 pm along c from the other's N layers, against a measured 8 ± 1 (7% less), and the wall expands by 4.7 pm, against 0 ± 4, which is the miss (1.7% of the planes' spacing; Labat et al., doi:10.1021/acsnano.5b03857). That plane is lower than (11-20), as is seen. The gap there is unchanged within 0.4%, where luminescence suggests a fall of 0.55% (arXiv:1607.04036). That met its mark only barely, so small changes of a gap shouldn't be trusted. In GaN with 31% Sc, the steps between facing columns are 2% larger for the metals, and 15% smaller for N, than those imaged in a film that its authors modelled at that share (arXiv:2312.08645).", "wall_energy_mJ_per_m2": {"r²SCAN+rVV10": 168, "r²SCAN": 154, "PBEsol": 150, "LDA": 172, "HSE06": 136}, "mean_barrier_of_the_three_steps_in_both_directions_mJ_per_m2": {"r²SCAN+rVV10": 219, "r²SCAN": 215, "PBEsol": 208, "LDA": 232, "HSE06": 214}, "agreement": "The methods agree on the sign of the wall's energy, and span 21% of the largest value. The methods agree on the sign of the mean barrier to one step of the wall, and span 10% of the largest value.", "frame": "The wall lies in the xy plane, with the domain A above it and B below, and a step moves it upwards, so that B grows. From the non-polar parent, A's cations are shifted against its anions towards +x, and B's towards −x, and at a 90° wall both towards +z as well. A row is a line of atoms along x.", "steps": [{"band": 1, "cations_in_the_rows_that_reverse": {"Zn": 8, "Mg": 4}, "barrier_upwards_and_downwards_eV": {"r²SCAN+rVV10": [1.376, 1.377], "r²SCAN": [1.361, 1.361], "PBEsol": [1.322, 1.332], "LDA": [1.432, 1.449], "HSE06": [1.355, 1.355]}}, {"band": 2, "cations_in_the_rows_that_reverse": {"Zn": 8, "Mg": 4}, "barrier_upwards_and_downwards_eV": {"r²SCAN+rVV10": [1.322, 1.344], "r²SCAN": [1.306, 1.328], "PBEsol": [1.268, 1.292], "LDA": [1.382, 1.407], "HSE06": [1.298, 1.324]}}, {"band": 3, "cations_in_the_rows_that_reverse": {"Zn": 8, "Mg": 4}, "barrier_upwards_and_downwards_eV": {"r²SCAN+rVV10": [1.402, 1.385], "r²SCAN": [1.39, 1.372], "PBEsol": [1.325, 1.312], "LDA": [1.436, 1.426], "HSE06": [1.406, 1.39]}}], "in_r²SCAN+rVV10": {"lattice_Å": {"a": 3.238, "c": 5.158}, "shift_between_the_domains_as_a_share_of_the_pure_host's": 0.965, "wall's_area_in_the_cell_Å2": 100.2, "pure_host's_wall_energy_mJ_per_m2": 185, "bonds_and_charges": {"about": "An ion's neighbours are the counter-ions within 1.27 times the mean of its three shortest bonds.", "in_a_single_domain": {"Zn": {"ions_by_number_of_neighbours": {"4": 72}, "shortest_mean_longest_bond_Å": [1.956, 1.971, 1.988], "least_and_most_Bader_charge": [1.27, 1.29]}, "O": {"least_and_most_Bader_charge": [-1.71, -1.29]}, "Mg": {"ions_by_number_of_neighbours": {"4": 36}, "shortest_mean_longest_bond_Å": [1.948, 1.961, 1.975], "least_and_most_Bader_charge": [1.73, 1.74]}}, "within_2.9_Å_of_the_walls": {"Zn": {"ions_by_number_of_neighbours": {"4": 32}, "shortest_mean_longest_bond_Å": [1.94, 1.97, 2.046], "least_and_most_Bader_charge": [1.27, 1.29]}, "O": {"least_and_most_Bader_charge": [-1.71, -1.29]}, "Mg": {"ions_by_number_of_neighbours": {"4": 16}, "shortest_mean_longest_bond_Å": [1.936, 1.958, 2.003], "least_and_most_Bader_charge": [1.73, 1.74]}}}}, "gap_on_the_k-mesh,_which_misses_Γ,_in_a_single_domain_and_with_the_walls_eV": {"r²SCAN+rVV10": [2.65, 2.66], "HSE06": [3.87, 3.88]}, "structure_in_r²SCAN+rVV10": {"about": "The atoms within 2.9 Å of the plane where the domains were joined, in Å.", "cell": [[10.317, 0.0, 0.0], [0.0, 9.715, 0.0], [0.0, 1.628, 25.361]], "atoms": ["Zn -0.269 6.458 -1.895", "O 2.916 6.486 -1.912", "Zn -0.278 0.010 -1.890", "O 2.937 -0.004 -1.892", "Zn -0.255 3.251 -1.881", "O 2.916 3.240 -1.879", "Zn 4.897 6.498 -1.872", "O 8.074 6.470 -1.896", "Mg 4.901 -0.009 -1.893", "O 8.057 -0.007 -1.905", "Zn 4.893 3.230 -1.887", "O 8.080 3.241 -1.904", "Zn 2.324 8.092 -0.992", "O 0.278 8.094 -0.961", "Mg 2.326 1.611 -0.991", "O 0.327 1.620 -0.981", "Mg 2.367 4.877 -0.973", "O 0.366 4.862 -0.971", "Mg 7.527 8.091 -0.958", "O 5.529 8.108 -0.978", "Zn 7.507 1.621 -0.992", "O 5.469 1.608 -0.962", "Zn 7.484 4.851 -0.989", "O 5.445 4.858 -0.962", "Zn 0.370 8.078 1.010", "O 2.397 8.096 0.975", "Mg 0.354 1.613 0.978", "O 2.354 1.613 0.969", "Zn 0.398 4.869 1.001", "O 2.428 4.850 0.980", "Zn 5.548 8.100 0.991", "O 7.580 8.078 0.993", "Zn 5.565 1.623 1.000", "O 7.602 1.615 0.976", "Zn 5.519 4.834 1.002", "O 7.547 4.854 0.975", "Mg 2.970 9.726 1.876", "O -0.187 9.712 1.916", "Mg 2.968 3.215 1.878", "O -0.178 3.241 1.908", "Zn 2.984 6.475 1.891", "O -0.225 6.465 1.920", "Zn 8.146 9.696 1.910", "O 4.941 9.718 1.900", "Zn 8.160 3.251 1.897", "O 4.936 3.219 1.918", "Mg 8.127 6.458 1.909", "O 4.976 6.476 1.913"]}, "run_times": ["r²SCAN+rVV10 relaxation of the unit cell, with starts or steps proposed by the learned potential PET-MAD, and its Berry phases (4 atoms): 22 s on 8 vCPUs (AMD EPYC).", "r²SCAN+rVV10 relaxations and elastic bands of a clean wall in the DFT code, with starts or steps proposed by the learned potential PET-MAD (36 atoms): 310 s on 8 vCPUs (AMD EPYC).", "r²SCAN+rVV10 single points, with a search for lower electronic states (36 atoms): 49 s on 8 vCPUs (AMD EPYC).", "r²SCAN+rVV10 relaxations of the alloy's two single domains, in the DFT code, with starts or steps proposed by the learned potential PET-MAD (216 atoms): 182 s on 16 vCPUs (AMD EPYC).", "r²SCAN+rVV10 relaxations of the alloy with the wall at one place, in the DFT code, with starts or steps proposed by the learned potential PET-MAD, 5 runs (216 atoms): 148 to 169 s each on 16 vCPUs (AMD EPYC).", "r²SCAN+rVV10 elastic bands of one step of the wall, in the DFT code, with starts or steps proposed by the learned potential PET-MAD, 3 runs (216 atoms): 891 to 1,781 s each on 16 vCPUs (AMD EPYC).", "r²SCAN+rVV10 single points, with a search for lower electronic states (216 atoms): 578 s on 16 vCPUs (AMD EPYC).", "r²SCAN relaxation of the unit cell, with starts or steps proposed by the learned potential PET-MAD, and its Berry phases (4 atoms): 23 s on 8 vCPUs (AMD EPYC).", "r²SCAN single points, with a search for lower electronic states (216 atoms): 438 s on 16 vCPUs (AMD EPYC).", "PBEsol relaxation of the unit cell, with starts or steps proposed by the learned potential PET-MAD, and its Berry phases (4 atoms): 19 s on 8 vCPUs (AMD EPYC).", "PBEsol single points, with a search for lower electronic states (216 atoms): 287 s on 16 vCPUs (AMD EPYC).", "LDA relaxation of the unit cell, with starts or steps proposed by the learned potential PET-MAD, and its Berry phases (4 atoms): 22 s on 8 vCPUs (AMD EPYC).", "LDA single points, with a search for lower electronic states (216 atoms): 393 s on 16 vCPUs (AMD EPYC).", "HSE06 relaxation of the unit cell, with starts or steps proposed by the learned potential PET-MAD (4 atoms): 25 s on 8 vCPUs (AMD EPYC).", "HSE06 single points, with a search for lower electronic states (216 atoms): 229 s on one H200."]}